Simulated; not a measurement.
{"property": "capture of carriers at a defect's level", "host": "α-quartz SiO₂", "formula": "SiO2", "space_group": "P3_221", "defect": "Mg on a site of Si next to an interstitial Li", "symbol": "Mg_Si–Li_i", "level": "(+2/+1)", "method": "Every value is calculated by DFT, and not measured, in our plane-wave PAW DFT code. Each is under its method's name: the screened hybrid HSE06; DD-r²SCAN, which is r²SCAN with a share of 1/ε∞ = 0.417 of unscreened exact exchange; the middle-range hybrid HISS; or plain r²SCAN, whose gap is too narrow. The cell has 144 sites, on r²SCAN's lattice, with one mean-value k-point and smooth cutoffs centred on 510 eV (HSE06 and HISS) and 540 eV (DD-r²SCAN and r²SCAN). Each charge's start came from a search of many sites, shapes and spins in r²SCAN and HSE06, on an earlier build. HSE06 relaxed those starts. To find two states that a downhill path joins, one charge's structure is then given the other charge and relaxed. Each method relaxed both states at those spins, and followed each along the line through the minima, with closed shells kept unpolarised. Lower electronic states were searched for at both minima's structures, and not at the other points. The points take a looser SCF tolerance than the default, which moved a test's energy by under 0.2 meV. Where the carrier leaves its orbital on the defect, the difference of the two curves is extended as a straight line. Levels have Kumagai and Oba's correction (Phys. Rev. B 89, 195205), and count from that method's own band edges. The ions beyond the cell are added, as a second vibration that a point charge displaces, to the relaxation energies, Huang–Rhys factors, light, barriers and cross-sections. Cross-sections follow Alkauskas, Yan and Van de Walle (Phys. Rev. B 90, 075202), on each method's anharmonic curves. All take HSE06's electron–phonon coupling with the bands within 26 meV of the edge, uncorrected for the cell's charge, and a point charge's Sommerfeld factor at HSE06's harmonic mean mass. That analysis is by our own code. There is no spin–orbit coupling, dispersion term, vibrational entropy or narrowing of the gap by vibrations.", "lab_check": {"result": "This kind missed most of the marks that were set before it was compared with measurements. Only its levels passed. The figures are HSE06's, mostly for Si, Ge and GaN, and no gate oxide or silicon nitride was checked.", "levels": "Passed in HSE06 and DD-r²SCAN, and missed in the other two. 55 of 57 were found, and missed by 0.13 eV on average (10% of the gap), and by up to 0.67. DD-r²SCAN's missed by 0.13, HISS's by 0.18 and r²SCAN's by 0.28. Differences within a host missed by 0.14 eV, which is 90% of their mean size, though those over 0.2 eV had the right sign in 93% of pairs. The only three in oxides (Ga₂O₃ and ZnO) were all about 0.4 eV too shallow (34 to 71% of their depth). HSE06's gaps of GaN and AlN are 8% too narrow, and the other hybrids' 5 to 16% too wide. Oxides' gaps may be further off.", "relaxation_energies": "Missed. 20 were too large by 0.17 eV on average (53% of the measured mean), as an offset and not a factor, and the other hybrids' were larger still. In GaN about 0.07 eV of that comes from how the measured ones are defined. Changes within a host were good to 28%, and those over 0.1 eV had the right sign in 96% of pairs. Ten phonon energies were 37% too low, largely as they leave out the ions beyond the cell.", "light": "Missed. All 16 energies were too low, by 0.45 eV on average (17%; DD-r²SCAN's missed by 12% and HISS's by 11%) and by up to 1.3 in ZnO, though changes over 0.2 eV within a host all had the right sign. Ten widths in GaN were within 11% on average, but their order was unreliable.", "cross_sections": "Missed badly. 30 of 44 got a value. The 16 that release under three times their relaxation energy were off by a median factor of 10, and by up to 10⁵. The other 14 were off by a median factor of about 6,000, and by up to 10¹⁰ or more, nearly all too low, as were all 7 at attractive centres.", "barriers": "Missed. The cross-sections' own had a value for only 11, which missed by 0.02 eV on average, or as much as their size. Of the 16 classical barriers on the curves, 8 were under 0.1 eV, and the rest were 0.12 to 2.3 eV. So a high barrier or a small cross-section here doesn't show that the real capture is slow."}, "known_error": "A random sample, of 69 levels of 25 defects, was repeated in HSE06 in a cell about twice as large, at one k-point. In gaps over 2 eV the levels moved by 0.3% of the gap on average, the relaxation energies by 1.5% of their mean and the barriers by 5% of theirs. In narrower gaps those were 1.3%, 7% and 27%, the last mostly in a few cases. Cross-sections typically moved under twofold, but at worst by over 10⁵ (in Ge). By the later, fuller set of those repeats, about one in nine distances between the minima, and one in seven Huang–Rhys factors, moved by 10% or more. Searching 26 crossings in all coordinates changed their barriers by about 20% of their mean, and lowered 5 by over 0.1 eV. In a small cell, VASP's HSE06 repeated 172 sums of the two relaxation energies to 0.3% of their mean in the wider gaps, and to 0.5% in the narrower. In one more it ended in another electronic state, and was 55% higher. A barrier that rests on an extended curve is rough. Searching 61 defects again, with three times the random moves, found a lower state at 7 of their 183 stable charges (4%).", "definitions": "Q is the mass-weighted distance along the straight line from the higher charge's minimum (x = 0) to the lower's (x = 1). A charge's relaxation energy is its energy at the other's structure above its own minimum. Its phonon energy is from the cell's curvature along Q about that minimum, and its Huang–Rhys factor counts the phonons in its relaxation. A barrier on the curves is the least classical energy at which the two states meet, with the carrier at its band's edge. Tunnelling or a crossing off the line can make a real activation energy far lower, and a repulsive centre's field adds to it. Marcus's is (released − λ)²/4λ, for the mean relaxation energy λ, where the two are within twofold. A capture is inverted if it releases more than the final charge's relaxation energy. Light's energies are vertical ones, between the level and that band's edge. They're given where they lie in the gap and both charges keep the carrier on the defect, and don't show that it glows. A width is at half height, for a Gaussian. It takes one vibration along the line for all those in the cell, and so is narrower than they would give wherever soft and stiff ones both take part. A cross-section is for direct capture by many phonons alone, into one final structure, and is the coefficient over √(3kT/m), with the density-of-states mass. It leaves out capture through excited or hydrogen-like states, other vibrations, Auger capture and light, so a real one can be far larger. The carrier is taken to be in its band, though many oxides trap holes by themselves. A host's atom between the sites, with an empty site beside it, has sometimes just swung aside by about 1 Å, with its bonds whole. A small v is a vacancy.", "notes_with_values_in_HSE06_unless_they_name_another_method": ["Some of these results are doubtful; see the notes after them."], "band_gap_eV": {"HSE06": 7.82, "DD-r²SCAN": 10.58, "HISS": 8.97, "r²SCAN": 6.61}, "level_above_valence_band_eV": {"HSE06": 0.86, "DD-r²SCAN": 2.08, "HISS": 1.44, "r²SCAN": -0.21}, "distance_between_the_minima_u½Å": {"HSE06": 8.85, "DD-r²SCAN": 9.82, "HISS": 9.56, "r²SCAN": 7.83}, "longest_move_of_an_atom_Å": {"HSE06": 1.02, "DD-r²SCAN": 1.11, "HISS": 1.09, "r²SCAN": 0.85}, "part_of_each_relaxation_energy_from_ions_beyond_the_cell_eV": 0.33, "states": [{"charge": 2, "net_spin_μB": 1, "structure_in_HSE06": "One Mg lies between the sites, with 5 O at 1.93 to 2.49 Å. One Li lies between the sites, with 4 O at 1.87 to 2.35 Å. A 4-fold site of Si is empty, 1.59 Å from the Mg and 2.11 Å from the Li. Those two atoms are 3.32 Å apart. Of the host's other atoms, these have drawn together: O–O from 2.65 to 1.45 Å.", "relaxation_is_a_rough_one_from_an_extended_curve_in": "HSE06", "relaxation_energy_eV": {"HSE06": 1.75, "DD-r²SCAN": 1.56, "HISS": 1.99, "r²SCAN": 1.03}, "phonon_energy_meV": {"HSE06": 60, "DD-r²SCAN": 68, "HISS": 66, "r²SCAN": 49}, "Huang_Rhys_factor": {"HSE06": 27.0, "DD-r²SCAN": 21.0, "HISS": 28.0, "r²SCAN": 17.0}}, {"charge": 1, "net_spin_μB": 2, "structure_in_HSE06": "One Mg lies between the sites, with 4 O at 1.85 to 2.13 Å. One Li lies between the sites, with 4 O at 1.84 to 2.24 Å. A 4-fold site of Si is empty, 1.42 Å from the Mg and 2.17 Å from the Li. Those two atoms are 3.24 Å apart.", "relaxation_energy_eV": {"HSE06": 4.74, "DD-r²SCAN": 5.63, "HISS": 5.46, "r²SCAN": 4.14}, "phonon_energy_meV": {"HSE06": 14, "DD-r²SCAN": 16, "HISS": 16, "r²SCAN": 14}, "Huang_Rhys_factor": {"HSE06": 310.0, "DD-r²SCAN": 340.0, "HISS": 330.0, "r²SCAN": 270.0}}], "electron_capture": {"reaction": "Mg_Si–Li_i(+2) + e⁻ → Mg_Si–Li_i(+1)", "centre": "attractive", "energy_released_eV": {"HSE06": 6.96, "DD-r²SCAN": 8.5, "HISS": 7.54, "r²SCAN": 6.82}, "barrier_rests_on_an_extended_curve_in": "HSE06, DD-r²SCAN, HISS and r²SCAN", "barrier_on_the_curves_eV": {"HSE06": "0.4 to 0.7, by where the extension begins"}, "emitted_light_eV": {"HSE06": 2.22, "DD-r²SCAN": 2.87, "HISS": 2.08, "r²SCAN": 2.68}, "its_width_at_0_K_eV": {"HSE06": 1.06, "DD-r²SCAN": 1.11, "HISS": 1.11, "r²SCAN": 1.04}, "absorbed_light_that_frees_the_carrier_eV": {"DD-r²SCAN": 10.06}, "doubts_on_the_cross_section": "In DD-r²SCAN, HISS and r²SCAN the curves cross close to the minimum at which the coupling was taken, where a coupling that is linear in the move vanishes, so the cross-section may be off tenfold or more, mostly by being too small. An attractive centre often captures much faster through its hydrogen-like states.", "direct_multiphonon_cross_section_at_300_K_cm²": {"DD-r²SCAN": 3.5e-18, "HISS": 4.3e-16, "r²SCAN": 2.2e-18}, "its_range_among_the_hybrids_in_decades": 2.1, "in_HSE06": {"coupling_eV_per_u½Å": 0.17, "coupling_taken_at": "Mg_Si–Li_i(+2)", "Sommerfeld_factor_at_300_K": 51.0}}, "hole_capture": {"reaction": "Mg_Si–Li_i(+1) + h⁺ → Mg_Si–Li_i(+2)", "centre": "repulsive", "energy_released_eV": {"HSE06": 0.86, "DD-r²SCAN": 2.08, "HISS": 1.44, "r²SCAN": -0.21}, "barrier_rests_on_an_extended_curve_in": "DD-r²SCAN", "emitted_light_eV": {"DD-r²SCAN": 0.52}, "absorbed_light_that_frees_the_carrier_eV": {"HSE06": 5.6, "DD-r²SCAN": 7.71, "HISS": 6.9, "r²SCAN": 3.93}, "no_cross_section": "No usable electron–phonon coupling was obtained."}, "agreement_between_methods": {"the_level_lies": {"in the gap's lower half": "HSE06, DD-r²SCAN and HISS", "outside the gap": "r²SCAN"}, "the_lower_barrier_on_the_curves_is": {"the electron's": "DD-r²SCAN and r²SCAN", "the hole's": "HISS"}, "the_electron's_capture_is": {"inverted": "HSE06, DD-r²SCAN, HISS and r²SCAN"}, "the_hole's_capture_is": {"not inverted": "HSE06, HISS and r²SCAN", "inverted": "DD-r²SCAN"}, "range_of_λ_among_the_hybrids_as_percent_of_its_mean": 14}, "atoms_in_HSE06": {"orbital_that_takes_the_carrier": "By Löwdin's projections at x = 0.44 and one k-point, which can make like atoms differ, it has 74% on O2 (mostly p) and 11% on O1 (mostly p), and 1% on the half of the atoms that is furthest from the defect.", "bonds_and_near_distances_that_change_most_Å_from_+2_to_+1": ["O1–O2 1.446 → 2.893", "O8–Mg1 2.583 → 3.147", "O7–Mg1 2.492 → 2.774", "O2–Mg1 2.097 → 1.845", "Si1–O2 1.740 → 1.575", "O6–Li1 2.350 → 2.239"], "columns": "atom | place at x = 0, in Å from the defect's middle | move to x = 1, in Å | moments at x = 0 and 1, in μB | Bader charges likewise", "nearest_atoms": ["Mg1 | 0.49 1.40 0.55 | -0.04 -0.17 -0.07 | 0.01 0.01 | 1.78 1.76", "Li1 | -0.75 -1.61 -0.09 | -0.05 -0.06 -0.13 | 0.00 0.01 | 0.91 0.91", "O1 | 0.92 -0.99 -0.95 | -0.68 -0.12 -0.75 | 0.00 0.83 | -0.82 -0.91", "O2 | 1.77 -0.04 -0.26 | 0.23 0.36 0.36 | 0.00 0.05 | -0.89 -1.62", "O3 | -0.77 -0.01 0.89 | -0.08 -0.11 -0.10 | 0.06 0.07 | -1.62 -1.62", "O4 | -0.33 1.66 -1.26 | -0.01 0.05 0.01 | 0.79 0.79 | -0.96 -0.96", "O5 | -0.79 -3.64 0.25 | 0.01 -0.03 -0.01 | 0.00 0.00 | -1.69 -1.69", "O6 | -2.68 -2.58 -1.03 | 0.04 -0.04 -0.06 | 0.00 0.00 | -1.68 -1.68", "O7 | 1.51 3.68 0.48 | 0.10 0.08 0.07 | 0.00 0.00 | -1.69 -1.68", "O8 | 2.64 1.05 1.95 | 0.23 -0.08 0.54 | 0.00 0.00 | -1.67 -1.68", "Si1 | 2.80 -0.36 1.11 | 0.10 0.19 0.19 | 0.00 0.00 | 3.32 3.33", "Si2 | 1.61 -2.02 -2.15 | -0.21 -0.10 -0.18 | 0.00 0.04 | 3.33 3.33", "O9 | 2.24 -1.59 1.92 | 0.12 0.06 0.08 | 0.00 0.00 | -1.67 -1.68"]}, "curves_in_HSE06": {"columns": "x | Q in u½Å | the cell's energy in eV above its own minimum, of Mg_Si–Li_i(+2) | of Mg_Si–Li_i(+1). Brackets mark a point that the curve leaves out, as one charge's electrons are changing their state there or before it, and a dash one that wasn't obtained.", "points": ["-0.23 | -2.04 | 2.655 | –", "-0.18 | -1.61 | 1.445 | –", "-0.13 | -1.14 | 0.627 | –", "-0.09 | -0.80 | 0.277 | (6.091)", "0.00 | 0.00 | 0.000 | 4.407", "0.11 | 0.98 | 0.246 | 2.660", "0.22 | 1.97 | 0.743 | 1.575", "0.33 | 2.95 | 1.132 | 0.930", "0.44 | 3.93 | 1.233 | 0.552", "0.56 | 4.92 | 1.242 | 0.323", "0.67 | 5.90 | 1.251 | 0.176", "0.78 | 6.88 | 1.281 | 0.080", "0.89 | 7.86 | 1.335 | 0.021", "1.00 | 8.85 | (1.415) | 0.000", "1.29 | 11.41 | (1.813) | 0.199", "1.49 | 13.14 | (2.328) | 0.644", "1.68 | 14.88 | – | 1.430", "1.88 | 16.62 | – | 2.627"]}, "host_crystal": {"primitive_cell_Å": ["4.9192 0.0000 0.0000", "-2.4596 4.2602 0.0000", "0.0000 0.0000 5.4160"], "supercell_matrix": [[-2, 1, 0], [-2, -3, 0], [2, 1, 2]], "nearest_image_Å": 13, "means_over_directions_in_r²SCAN": {"optical_permittivity": 2.4, "static_permittivity": 4.5, "mean_longitudinal_optical_phonon_meV": 124}, "masses_of_one_band_and_valley_in_HSE06": {"electron": {"density_of_states": 0.49, "harmonic_mean": 0.49}, "hole": {"density_of_states": 4.2, "harmonic_mean": 3.0}}}, "notes_on_the_results": {"notes_with_values_in_HSE06_unless_they_name_another_method": ["In Mg_Si–Li_i(+2), Mg has left its site.", "The search for starts, in HSE06 or r²SCAN, met a state well under its own lowest Mg_Si–Li_i(+2), at this charge or another, in which the host had rearranged further or another defect had formed. That state wasn't taken as a start.", "This Mg_Si–Li_i(+1) lies 0.37 eV above the lowest that was found at that charge, and so is metastable. The level between the two charges' lowest states is at 0.49 eV from the valence band's edge.", "In Mg_Si–Li_i(+1), Mg has left its site.", "At the other charge's structure Mg_Si–Li_i(+1) has a lower electronic state than the one whose values are given: by 3.44 eV in HSE06 (net spin 0 μB), 3.63 eV in DD-r²SCAN (net spin 0 μB), 3.95 eV in HISS (net spin 0 μB) and 2.78 eV in r²SCAN (net spin 0 μB).", "In HSE06, DD-r²SCAN and HISS an atom moves by over 0.6 Å, so one straight vibration describes the change only roughly.", "In DD-r²SCAN the curves leave out one or more points at or between the minima, from where the energy or slope breaks from their trend, so barriers beyond that are less sure.", "In r²SCAN the level lies outside the gap, so one of the two charges would give up its carrier to a band.", "In r²SCAN the relaxation energy of Mg_Si–Li_i(+2) is from a calculated point that the curves leave out, where the carrier has partly spread. The extended curve passes above it, at 3.20 eV, since the spreading lowers that point and the extension can overshoot.", "In r²SCAN a curve has a hump between the minima, so the straight line is a poor path, and its barriers, phonon energies and cross-sections may be far off.", "A level that involves a strongly relaxed state can depend on the cell. "]}, "run_times": ["HSE06 relaxation and search for lower electronic states in our DFT code, 4 runs (145 atoms): 25 to 47 s each on one H100.", "HSE06 in our DFT code: both charges' relaxations, the points of both curves, and the searches for lower electronic states (145 atoms): 244 s on one H100.", "HSE06 relaxation of the perfect supercell, and band edges in the primitive cell, in our DFT code (144 atoms): 15 s on one H200.", "HSE06 electron–phonon couplings with the band edges in our DFT code (145 atoms): 153 s on one H100.", "DD-r²SCAN in our DFT code: both charges' relaxations, the points of both curves, and the searches for lower electronic states (145 atoms): 398 s on one H100.", "DD-r²SCAN relaxation of the perfect supercell, and band edges in the primitive cell, in our DFT code (144 atoms): 14 s on one H200.", "HISS in our DFT code: both charges' relaxations, the points of both curves, and the searches for lower electronic states (145 atoms): 327 s on one H100.", "HISS relaxation of the perfect supercell, and band edges in the primitive cell, in our DFT code (144 atoms): 24 s on one H200.", "r²SCAN in our DFT code: both charges' relaxations, the points of both curves, and the searches for lower electronic states (145 atoms): 1,104 s on 32 vCPUs (AMD EPYC 9755).", "r²SCAN relaxation of the perfect supercell, and band edges in the primitive cell, in our DFT code (144 atoms): 10 s on 32 vCPUs (AMD EPYC)."]}